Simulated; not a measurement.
{"formula": "In2CrF5", "space_group": "P-1", "property": "orbital make-up of the electronic states", "method": {"name": "r²SCAN+U (U = 1 eV on Cr), with Löwdin's projections of the states", "program": "our DFT code", "known_error": "In our tests on eleven compounds of Cr to Ni, VASP's U, which acts on other orbitals than our DFT code's, gave the d states 1 to 9 points more of the valence edge, in one made the lowest empty state another band's, and moved the d states' centre up by up to 0.4 eV and the anion's p down by up to 0.6 in the five where those were compared, while another choice of orbitals often changes a share by 10 to 60% of itself."}, "notes": ["Our DFT code projects the states on free atoms' orbitals, made orthogonal by Löwdin's method, and our own script averages over energy, so counts and shares are approximate.", "A shell's centre is the mean energy of the middle 80% of its filled states, over all its element's atoms, and its marks are the means around their 10% and 90% points. Its count includes its share of the bonds, so a formally empty shell has one too.", "What a shell has below the lowest energy that is counted, as in the 2s bands of N, O and F, is left out, so its count can be short.", "Energies are from the valence-band top, and states are counted down to −12 eV, or −17 for In 5s. A shell may have gaps between its marks, so its centre is a mean and needn't be a level. Weight in a distant band can pull a mark far out, and the centre too.", "The U lowers the filled states of the shell that it acts on and raises the empty ones, so these figures depend on its size.", "The shares of the highest filled and the lowest empty state are means over any states that are degenerate with them. Those within 0.3 eV can differ, since a flatter band nearby can outweigh that state.", "The rest of the states lies in shells that aren't named, such as most elements' outer s, or in no orbital, as between the atoms. Most metals' empty p shells aren't projected on, so their neighbours' counts and shares take in part of that weight.", "These states are calculated without spin–orbit coupling, which would split In 5p.", "The remaining notes are on the crystal's structure and ground state.", "In our tests on five chlorides and bromides, the gap in r²SCAN with a U was up to 1.5 eV too narrow. We have tested no fluoride, whose gap may be several eV too narrow.", "r²SCAN+U can choose the wrong magnetic order, or give one to a crystal that really has none."], "caution": "The crystal's structure or ground state is in some doubt; see the notes after the results.", "values": {"filled_shells": {"In 5s": {"electrons_per_atom": 1.6, "centre_eV": -2.93, "lower_mark_eV": -7.3, "upper_mark_eV": -0.9}, "In 5p": {"electrons_per_atom": 0.7, "centre_eV": -4.36, "lower_mark_eV": -7.4, "upper_mark_eV": -1.5}, "Cr 3d": {"electrons_per_atom": 3.9, "centre_eV": -4.37, "lower_mark_eV": -7.6, "upper_mark_eV": -2.3}, "F 2p": {"electrons_per_atom": 5.6, "centre_eV": -6.02, "lower_mark_eV": -7.6, "upper_mark_eV": -4.4}}, "shares_within_0.3_eV_of_the_valence_band_top_percent": {"In 5s": 77, "F 2p": 13, "In 5p": 6, "Cr 3d": 4, "the rest": 1}, "shares_within_0.3_eV_of_the_conduction_band_bottom_percent": {"Cr 3d": 74, "F 2p": 11, "In 5p": 4, "In 5s": 1, "the rest": 10}, "shares_of_the_highest_filled_state_percent": {"In 5s": 74, "F 2p": 14, "In 5p": 5, "Cr 3d": 5, "the rest": 2}, "shares_of_the_lowest_empty_state_percent": {"Cr 3d": 70, "In 5p": 11, "F 2p": 7, "the rest": 11}, "other_spins_edge_below_the_valence_band_top_eV": 0.19, "other_spins_edge_above_the_conduction_band_bottom_eV": 0.7, "top_and_bottom_have_opposite_spins": false}, "structure": {"cell": {"a": 5.46, "b": 7.249, "c": 7.869, "alpha": 112.44, "beta": 105.66, "gamma": 99.53}, "sites": [["In", "2i", 0.3159, 0.1091, 0.6674], ["In", "2i", 0.3806, 0.6386, 0.6809], ["Cr", "1a", 0, 0, 0], ["Cr", "1c", 0, 0.5, 0], ["F", "2i", 0.1353, 0.3819, 0.7964], ["F", "2i", 0.1384, 0.773, 0.0149], ["F", "2i", 0.1623, 0.1577, 0.2769], ["F", "2i", 0.3222, 0.1284, 0.982], ["F", "2i", 0.3377, 0.5576, 0.1966]], "relaxed_in": "r²SCAN+U (U = 1 eV on Cr)", "starting_structure": "a guess, made by putting other elements into another crystal's structure, and relaxing or resizing it with learned potentials"}, "ground_state": {"method": "r²SCAN+U", "program": "our DFT code", "energy_above_hull_meV_per_atom": 9, "magnetic_order": "ferromagnetic", "kind_of_order_is_decided_in_this_method": false}, "notes_on_the_results": {"notes": ["The remaining notes are on the crystal's structure and ground state.", "The magnetic order is undecided, since the lowest states are too close to rank with confidence.", "The gap depends on the order: in r²SCAN+U and on the same k-points, another state, with opposed spins and no net moment, has a gap that is 0.12 eV wider."]}, "run_times": {"this_property": ["Our DFT code, r²SCAN+U single point with density of states (16 atoms, 150 k-points, 792-point k-mesh for the density of states, spin-polarised): 2.2 min on 16 vCPUs (AMD EPYC)."]}}